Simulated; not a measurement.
{"formula": "Y(SeO3)F", "space_group": "P2_1/m", "property": "large polarons", "method": {"name": "r²SCAN, by Fröhlich's model and Feynman's solution of it, from the band masses, the Born charges and the vibrations at Γ", "program": "dft", "known_error": "In our tests on six simple semiconductors and halides, the electrons' coupling lay within 20% of the value that follows from measurements in five (listed by Devreese, arXiv:cond-mat/0004497) and was half of it in CuCl (whose measured phonon we took from memory), and holes, edges of d or f bands and compounds of Pb, Bi or Po weren't tested."}, "notes": ["Spin–orbit coupling is left out. Where the edge is made of the p, d or f levels of Se, it can change a mass severalfold, and the other values change with the mass.", "Masses are in electron masses, at the polar phonons' energy from each band edge, and α is the Fröhlich coupling. The model leaves out short-range forces, which can trap a carrier whatever its α.", "Here k is in the reciprocal vectors of the cell that is given.", "The remaining notes are on the crystal's structure and ground state.", "A real form can lie above another if it is made at high pressure or temperature. DFT can also misrank two forms, as r²SCAN puts rutile above anatase, and hcp Co above bcc.", "The gap in r²SCAN is typically 20 to 30% too narrow, by our tests."], "caution": "Some of these results are doubtful; see the notes after them.", "values": {"electron_frohlich_coupling": 5.25, "electron_polaron_binding_meV": 309, "electron_polaron_mass_m_e": null, "hole_frohlich_coupling": 6.82, "hole_polaron_binding_meV": null, "hole_polaron_mass_m_e": null, "mean_longitudinal_polar_phonon_meV": 54}, "structure": {"cell": {"a": 4.387, "b": 7.012, "c": 6.562, "beta": 95.68}, "sites": [["Y", "2e", 0.0401, 0.25, 0.1326], ["Se", "2e", 0.8175, 0.25, 0.6482], ["O", "2e", 0.0781, 0.25, 0.4797], ["O", "4f", 0.0566, 0.5741, 0.1808], ["F", "2e", 0.5396, 0.25, 0.1411]], "relaxed_in": "r²SCAN", "starting_structure": "a calculated one from the Materials Project"}, "ground_state": {"method": "r²SCAN", "program": "dft", "energy_above_hull_meV_per_atom": 11, "magnetic_order": "none"}, "notes_on_the_results": {"notes": ["ε∞ is 2.81 and ε₀ is 7.74, and 1/ε∞ − 1/ε₀, as a mean over directions, is 0.224. The longitudinal polar modes that screen most lie between 25 and 107 meV. One mean stands for them only roughly.", "Electrons, at the zone-boundary point k = (0.5, 0, −0.5): the conductivity mass is 1.9, and α uses ⟨√m⟩² = 2.0. Summed over the polar modes, α is 5.25, and with a mean phonon of 54 meV the length √(ħ/2mω) is 5.9 Å. The polaron is bound by 309 meV, and its mass is 12. With the band's anisotropy, the coupling is taken to add to the polaron's mass as α = 5.96 would in a round band. By direction and band, the masses run from about 1.3 to 4.7 or more, so one mass stands for them only roughly. The polaron's mass counts as no value, since at so strong a coupling it rises steeply with any error in α, and the carrier may trap itself.", "Holes, at the zone-boundary point k = (0.5, 0, 0): the conductivity mass is 2.5, and α uses ⟨√m⟩² = 3.4. Summed over the polar modes, α is 6.82, and with a mean phonon of 54 meV the length √(ħ/2mω) is 4.5 Å. The polaron is bound by 427 meV, and its mass is 260. With the band's anisotropy, the coupling is taken to add to the polaron's mass as α = 9.87 would in a round band. By direction and band, the masses run from about 1.0 to 16 or more, so one mass stands for them only roughly. The polaron's binding and mass count as no value, since so strongly coupled a carrier may well trap itself and hop, which a large polaron's model doesn't describe.", "The remaining notes are on the crystal's structure and ground state.", "Another structure of this formula, one from the Materials Project in space group P2_1/c, lies 7 meV per atom below the crystal."]}, "run_times": {"this_property": ["r²SCAN DFPT Γ-point phonons, permittivity and Born charges with their ground state (12 atoms, 48 k-points): 3.0 min on 16 vCPUs (Intel Xeon).", "r²SCAN single point with band energies, 2 runs (12 atoms, 48 k-points, bands at 105 k-points): 4 s each on 16 vCPUs (AMD EPYC).", "Together these used 50 vCPU-minutes."]}}